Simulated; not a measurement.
{"formula": "NiGa5", "space_group": "I4/mcm", "property": "orbital make-up of the electronic states", "method": {"name": "r²SCAN, with Löwdin's projections of the states", "program": "our DFT code", "known_error": "In our tests on 61 crystals, our DFT code and VASP agreed within 0.05 eV on a centre and 1 point on a share nine times in ten, but another choice of orbitals often changes a share by 10 to 60% of itself, and typically moves a centre by 0.1 eV, or by 0.3 for an early metal's d and 0.7 for a metal's p."}, "notes": ["Our DFT code projects the states on free atoms' orbitals, made orthogonal by Löwdin's method, and our own script averages over energy, so counts and shares are approximate.", "A shell's centre is the mean energy of the middle 80% of its filled states, over all its element's atoms, and its marks are the means around their 10% and 90% points. Its count includes its share of the bonds, so a formally empty shell has one too.", "Energies are from the Fermi level, and states are counted down to −12 eV, or −17 for Ga 4s and Ga 4p. A shell may have gaps between its marks, so its centre is a mean and needn't be a level. Weight in a distant band can pull a mark far out, and the centre too.", "Densities of states are of both spins, and are converged to about 5%, except beside narrow peaks and in dips. Those at the Fermi level are averaged over about 0.1 eV, so beside a steep edge they take in its tail.", "The rest of the states lies in shells that aren't named, such as most elements' outer s, or in no orbital, as between the atoms. Most metals' empty p shells aren't projected on, so their neighbours' counts and shares take in part of that weight."], "values": {"filled_shells": {"Ni 3d": {"electrons_per_atom": 8.8, "centre_eV": -2.61, "lower_mark_eV": -4.0, "upper_mark_eV": -1.5}, "Ga 4s": {"electrons_per_atom": 1.1, "centre_eV": -6.31, "lower_mark_eV": -10.7, "upper_mark_eV": -1.5}, "Ga 4p": {"electrons_per_atom": 2.0, "centre_eV": -4.43, "lower_mark_eV": -9.6, "upper_mark_eV": -1.0}}, "states_at_the_fermi_level_per_eV_per_atom": 0.21, "mean_states_per_eV_per_atom_in_ranges_from_the_fermi_level": {"−1.5 to 0 eV": 0.37, "−0.3 to 0 eV": 0.18, "0 to 0.3 eV": 0.22, "0 to 1.5 eV": 0.32}, "shares_at_the_fermi_level_percent": {"Ga 4p": 48, "Ga 4s": 26, "Ni 3d": 22, "the rest": 3}, "states_at_the_fermi_level_per_eV_per_atom_of_its_element": {"Ni 3d": 0.28, "Ga 4s": 0.064, "Ga 4p": 0.12}}, "structure": {"cell": {"a": 6.276, "c": 9.604}, "sites": [["Ni", "4a", 0, 0, 0.25], ["Ga", "4c", 0, 0, 0], ["Ga", "16l", 0.1505, 0.6505, 0.1431]], "relaxed_in": "r²SCAN", "starting_structure": "a calculated one from the Materials Project"}, "ground_state": {"method": "r²SCAN", "program": "our DFT code", "energy_above_hull_meV_per_atom": 35, "magnetic_order": "none"}, "notes_on_the_results": {"notes": ["Within 1.5 eV of the Fermi level the density of states, per eV and atom and averaged over about 0.1 eV, is highest (0.58) at the lower end of that range. Within 1.5 eV of the Fermi level it is lowest (0.17) at −0.10 eV."]}, "run_times": {"this_property": ["Our DFT code, r²SCAN single point with density of states (12 atoms, 8×8×8 k-mesh, 14×14×14 k-mesh for the density of states): 23 s on 16 vCPUs (AMD EPYC)."]}}